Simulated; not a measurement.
{"formula": "SrCaAu2As2", "space_group": "P-3m1", "property": "Bader charges", "method": {"name": "r²SCAN, with Bader's analysis of the density", "program": "our DFT code", "known_error": "In our tests on over 100 crystals, our DFT code's and VASP's mean charges of an element differed by 0.01 e in the median, and by about 0.3 e at most, in perchlorates, where our DFT code's match a calculation with all the electrons."}, "notes": ["A Bader charge is not an oxidation state: in a salt it's usually smaller, and in an alloy it also counts how the atoms share the space.", "Our own script averages the atoms' charges, and gives any maximum of the density on a bond between two like atoms of a non-metal or metalloid to those atoms.", "Electrons between the atoms, as in an electride, count as an atom's unless the density has a maximum there.", "The values leave out spin–orbit coupling."], "values": {"mean_charges_e": {"Sr": 1.47, "Ca": 1.48, "Au": -0.72, "As": -0.75}, "mean_basin_volumes_Å3": {"Sr": 18.9, "Ca": 13.8, "Au": 27.4, "As": 26.8}}, "structure": {"cell": {"a": 4.449, "c": 8.232}, "sites": [["Sr", "1a", 0, 0, 0], ["Ca", "1b", 0, 0, 0.5], ["Au", "2d", "1/3", "2/3", 0.2674], ["As", "2d", "1/3", "2/3", 0.7426]], "relaxed_in": "r²SCAN", "starting_structure": "a calculated one from the Open Quantum Materials Database"}, "ground_state": {"method": "r²SCAN", "program": "our DFT code", "energy_above_hull_meV_per_atom": 0, "magnetic_order": "none"}, "run_times": {"this_property": ["Our DFT code, r²SCAN single point with Bader charges (6 atoms, 726 k-points): 17 s on 4 vCPUs (AMD EPYC)."]}}